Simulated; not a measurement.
{"formula": "Ba2ScPuO6", "space_group": "Fm-3m", "property": "electric field gradients and quadrupole couplings", "method": {"name": "r²SCAN+U (U = 1 eV on Pu)", "program": "dft", "known_error": "In our tests on 74 crystals, none a known magnet or with a U, 83 quadrupole couplings lay typically 10% from the measured ones, but small ones can be far off, and in four salts with nearly degenerate d orbitals Fe's Mössbauer splittings were mostly 1.6 to 3 times too large."}, "notes": ["The gradients are for atoms at rest. Vzz is the tensor's principal value of largest size. A coupling is the size of eQVzz/h, for the isotope's tabulated quadrupole moment Q (Stone, IAEA, INDC(NDS)-0833, 2021).", "Spin–orbit coupling is left out, which can move the gradients at and beside Pu. In our tests it moved some heavy elements' by next to nothing, and Bi's in Bi₂Se₃ by over half.", "The gradients are those of the magnetic state, whose order, uneven filling of the orbitals or slight distortion can give a site a gradient or an asymmetry that the structure's symmetry forbids. Where it makes a site's atoms differ, the largest is given. An NQR line leaves out the hyperfine field of that order, which would split it.", "The remaining notes are on the crystal's structure and ground state.", "r²SCAN+U can choose the wrong magnetic order, or give one to a crystal that really has none."], "caution": "The crystal's structure or ground state is in some doubt; see the notes after the results.", "structure": {"cell": {"a": 8.475}, "sites": [["Ba", "8c", 0.25, 0.25, 0.25], ["Sc", "4a", 0, 0, 0], ["Pu", "4b", 0.5, 0.5, 0.5], ["O", "24e", 0.2485, 0, 0]], "relaxed_in": "r²SCAN+U (U = 1 eV on Pu)", "starting_structure": "a calculated one from the Alexandria database"}, "values": {"sites": {"Ba": {"Vzz_1e21_V_per_m2": 0.0}, "Sc": {"Vzz_1e21_V_per_m2": 0.0}, "Pu": {"Vzz_1e21_V_per_m2": null}, "O": {"Vzz_1e21_V_per_m2": 1.67, "asymmetry": 0.0, "Vzz_axis": "along ⟨100⟩ (along its bonds to Pu and Sc)", "isotope": "17O", "quadrupole_coupling_size_MHz": 1.03, "highest_NQR_line_MHz": 0.309}}}, "ground_state": {"method": "r²SCAN+U", "program": "dft", "energy_above_hull_meV_per_atom": 0, "magnetic_order": "antiferromagnetic"}, "notes_on_the_results": {"notes": ["In 10²¹ V/m², Vzz comes out as −0.02 (asymmetry 0.00) at Pu. That isn't given as a value, since the f shell may be partly filled, and this calculation can't be relied on for which of its orbitals are filled.", "Among the atoms of O, Vzz lies along 3 different directions.", "By Löwdin's projections, O's p orbital along the axis of Vzz holds 1.58 electrons, and the two across it 1.66 each on average. These counts move charge from anions to cations, so they compare only between sites with like neighbours, and to about 0.03 electron. In our tests an imbalance of under 0.2 electron followed the gradient poorly.", "The remaining notes are on the crystal's structure and ground state.", "The ground state's moments on plutonium are the spins alone, without the orbital moments that spin–orbit coupling brings. The real moments on plutonium, and their order, may be quite different, or they may vanish.", "The electrons with a U may settle in several states, and this is the lowest that a search found in this cell."]}, "run_times": {"this_property": ["r²SCAN+U single point with electric field gradients (20 atoms, 256 k-points, spin-polarised): 22 s on 16 vCPUs (AMD EPYC).", "r²SCAN+U single point (20 atoms, 256 k-points, spin-polarised): 49 s on 16 vCPUs (Intel Xeon).", "Together these used 19 vCPU-minutes."]}}